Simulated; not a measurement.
{"formula": "Mg3Ag2Zn", "space_group": "P4/mmm", "property": "electric field gradients and quadrupole couplings", "method": {"name": "r²SCAN", "program": "dft", "known_error": "In our tests on 74 crystals, 83 quadrupole couplings of various elements lay typically 10% from the measured ones, and within 25% four times in five, though small ones can be far off."}, "notes": ["The gradients are for atoms at rest. Vzz is the tensor's principal value of largest size. A coupling is the size of eQVzz/h, for the isotope's tabulated quadrupole moment Q (Stone, IAEA, INDC(NDS)-0833, 2021). A site's number counts its element's sites in the structure's order."], "caution": "Some of these results are doubtful; see the notes after them.", "values": {"sites": {"Mg1": {"Vzz_1e21_V_per_m2": 0.07, "asymmetry": 0.0, "isotope": "25Mg", "quadrupole_coupling_size_MHz": 0.336, "highest_NQR_line_MHz": 0.101}, "Mg2": {"Vzz_1e21_V_per_m2": -0.11, "asymmetry": 0.0, "isotope": "25Mg", "quadrupole_coupling_size_MHz": 0.553, "highest_NQR_line_MHz": 0.166}, "Ag": {"Vzz_1e21_V_per_m2": -0.03}, "Zn": {"Vzz_1e21_V_per_m2": -0.65, "asymmetry": 0.0, "Vzz_axis": "along c", "isotope": "67Zn", "quadrupole_coupling_size_MHz": 1.93, "highest_NQR_line_MHz": 0.578}}}, "structure": {"cell": {"a": 3.307, "c": 9.761}, "sites": [["Mg", "1a", 0, 0, 0], ["Mg", "2g", 0, 0, 0.3348], ["Ag", "2h", 0.5, 0.5, 0.1686], ["Zn", "1d", 0.5, 0.5, 0.5]], "relaxed_in": "r²SCAN", "starting_structure": "a calculated one from the Alexandria database"}, "ground_state": {"method": "r²SCAN", "program": "dft", "energy_above_hull_meV_per_atom": 20, "magnetic_order": "none"}, "notes_on_the_results": {"notes": ["At Zn, a coarser mesh of k-points changes the gradient by 7%.", "At Mg1, Mg2 and Ag, a coarser mesh of k-points may change the gradient by up to a quarter, or by 0.04 × 10²¹ V/m² where it is small.", "At Ag the asymmetry comes out as 0.00. Only Vzz is given as a value, and it shows only that the gradient is near zero, since in a metal so small a one may be mostly the k-mesh's noise."]}, "run_times": {"this_property": ["r²SCAN single point with electric field gradients (6 atoms, 3,888 k-points): 12 s on 16 vCPUs (AMD EPYC).", "r²SCAN single point with electric field gradients (6 atoms, 1,800 k-points): 19 s on 4 vCPUs (AMD EPYC).", "Together these used 4.5 vCPU-minutes."]}}